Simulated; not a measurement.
{"material": "amorphous Al₀.₆Zr₀.₄O₁.₇ on monolayer MoSe₂", "family": "amorphous insulators on monolayer channels", "design": {"channel": "MoSe2", "host": "Al", "guest": "Zr", "share": 0.4, "nitrogen": 0}, "what": "one cell of amorphous Al₀.₆Zr₀.₄O₁.₇", "formula": "Al24Zr16O68", "method": "Quenched from the melt with the learned potential PET-MAD, which also gave the vibrations, and relaxed with its cell in r²SCAN (our DFT code). The gap with vibrations is from one snapshot, so its difference from the gap at rest is noisy. A gap is at Γ. It passes over one filled level for every 20 anions, and up to as many empty ones that are spread over fewer than ten atoms. The optical permittivity is from r²SCAN in VASP.", "check_against_measurements": {"summary": "This method failed its check, against 20 barriers for holes by photoemission on MoS₂ and WS₂ of one or more layers. A change of insulator was 1.31 eV off (root mean square), where 0.5 was allowed and predicting no change gives 1.28. The values were 1.0 eV off, and the worst, one each of TiO₂ and ZnO, 2.5 eV. Three changes of channel on silica were 0.95 eV off, against 0.57. Six conduction edges by internal photoemission were from 0.4 eV too low to 1.4 eV too high. These figures are from before hydrogen was tethered to the anions in the melt. The channel's gap, which the barrier for electrons subtracts, is unchecked, as are the density, the permittivity and the bonds.", "properties": {}}, "caveats": ["By our own rule, a cell is partly crystallised if its cations' strongest Bragg peak is over half a perfect crystal's. Glassy ones have 0.15 to 0.4 of it, and some lie between.", "The hybrid's gaps of these glasses can miss those of real films by about 2 eV either way. Silica's is 9.9 eV against a measured 8.9 (Afanas'ev and Stesmans, 2000)."], "quench_ps": 14.7, "partly_crystallised": false, "density_g_cm3": 3.747, "optical_permittivity_zz": 3.236, "gap_ev": {"r2scan": 4.556, "hse06": 5.736, "dielectric_dependent_pbe0": 6.903, "dielectric_dependent_pbe0_with_vibrations": 6.74}, "cations": {"Al": {"anions_around": 4.208, "median_bond_angstrom": 1.772}, "Zr": {"anions_around": 6.312, "median_bond_angstrom": 2.129}}, "largest_force_left_ev_angstrom": 0.035, "structure_from_learned_potential": {"lattice_angstrom": [[11.248, 0.0, 0.0], [0.0, 11.248, 0.0], [0.0, 0.0, 11.248]], "sites_fractional": [["O", 0.584, 0.688, 0.3727], ["O", 0.3092, 0.6947, 0.3853], ["O", 0.0523, 0.2415, 0.1714], ["O", 0.6404, 0.5507, 0.5847], ["O", 0.3751, 0.5218, 0.5339], ["O", 0.6732, 0.9647, 0.1519], ["Zr", 0.219, 0.8052, 0.2921], ["Zr", 0.6299, 0.8457, 0.9798], ["Al", 0.7002, 0.9014, 0.5214], ["O", 0.6841, 0.2263, 0.9333], ["Al", 0.6376, 0.1063, 0.2084], ["O", 0.404, 0.8952, 0.3245], ["O", 0.3145, 0.8318, 0.7737], ["Zr", 0.6877, 0.6542, 0.7376], ["Zr", 0.3263, 0.7963, 0.9516], ["O", 0.7658, 0.6014, 0.1818], ["Al", 0.5059, 0.5494, 0.9295], ["Zr", 0.1821, 0.0365, 0.7657], ["O", 0.7466, 0.4828, 0.3911], ["O", 0.9624, 0.8686, 0.5954], ["Al", 0.3088, 0.5278, 0.0823], ["Al", 0.2211, 0.5401, 0.5633], ["Al", 0.8017, 0.0824, 0.4173], ["O", 0.4068, 0.6122, 0.1698], ["O", 0.9386, 0.0618, 0.3366], ["O", 0.9885, 0.3495, 0.7025], ["Al", 0.4517, 0.1708, 0.7824], ["O", 0.1809, 0.2018, 0.763], ["O", 0.8486, 0.822, 0.0886], ["O", 0.75, 0.9147, 0.3753], ["Al", 0.8782, 0.4611, 0.7007], ["O", 0.561, 0.9748, 0.5456], ["O", 0.2121, 0.4479, 0.6843], ["O", 0.9841, 0.5772, 0.0233], ["Zr", 0.5661, 0.5683, 0.2083], ["O", 0.3014, 0.0743, 0.1513], ["Al", 0.0923, 0.6857, 0.0477], ["O", 0.0686, 0.8143, 0.3992], ["O", 0.473, 0.7015, 0.9466], ["Al", 0.1175, 0.5396, 0.2868], ["O", 0.6515, 0.1211, 0.3669], ["O", 0.758, 0.9675, 0.9042], ["O", 0.2354, 0.6384, 0.9925], ["Zr", 0.8094, 0.5546, 0.9986], ["Al", 0.7365, 0.3553, 0.4812], ["Al", 0.8539, 0.5474, 0.2981], ["Al", 0.3406, 0.0389, 0.3018], ["O", 0.3949, 0.1447, 0.4], ["O", 0.5198, 0.3982, 0.2099], ["O", 0.866, 0.3772, 0.0289], ["Zr", 0.9962, 0.7051, 0.5295], ["O", 0.1657, 0.6861, 0.612], ["Al", 0.444, 0.7694, 0.4138], ["Zr", 0.0473, 0.3884, 0.0795], ["O", 0.4634, 0.2689, 0.6639], ["O", 0.4671, 0.9362, 0.9714], ["O", 0.5805, 0.078, 0.7627], ["O", 0.192, 0.9412, 0.5985], ["O", 0.6059, 0.7492, 0.1325], ["O", 0.5056, 0.142, 0.1346], ["O", 0.7833, 0.3616, 0.6302], ["O", 0.7285, 0.6999, 0.9159], ["Al", 0.2636, 0.8031, 0.6272], ["Al", 0.4056, 0.0752, 0.0272], ["O", 0.8825, 0.1096, 0.063], ["O", 0.5987, 0.8148, 0.7821], ["O", 0.1187, 0.375, 0.925], ["O", 0.5408, 0.5395, 0.7786], ["O", 0.2497, 0.0071, 0.9386], ["Zr", 0.4823, 0.918, 0.7013], ["O", 0.5824, 0.3306, 0.487], ["Al", 0.1341, 0.3506, 0.7717], ["Zr", 0.0656, 0.9835, 0.4675], ["O", 0.1143, 0.5492, 0.4428], ["O", 0.2619, 0.8466, 0.117], ["Zr", 0.7442, 0.8106, 0.2286], ["O", 0.6238, 0.4952, 0.0241], ["O", 0.71, 0.7581, 0.5771], ["O", 0.8503, 0.6793, 0.3905], ["O", 0.1951, 0.9932, 0.3438], ["Zr", 0.5252, 0.159, 0.5026], ["O", 0.797, 0.5177, 0.8195], ["O", 0.9792, 0.4758, 0.2533], ["Al", 0.7077, 0.6337, 0.469], ["O", 0.4116, 0.8004, 0.5687], ["Zr", 0.4972, 0.4441, 0.6191], ["O", 0.3653, 0.0556, 0.7209], ["O", 0.1146, 0.6793, 0.2072], ["O", 0.0508, 0.9878, 0.1261], ["O", 0.0071, 0.109, 0.5935], ["O", 0.7942, 0.015, 0.5664], ["Al", 0.7152, 0.1066, 0.8353], ["Al", 0.9133, 0.0073, 0.679], ["Zr", 0.5416, 0.3095, 0.061], ["Al", 0.8963, 0.236, 0.6283], ["O", 0.703, 0.2436, 0.1629], ["Al", 0.1949, 0.9837, 0.082], ["O", 0.8336, 0.2304, 0.4715], ["O", 0.4297, 0.2008, 0.9328], ["O", 0.0693, 0.8168, 0.9697], ["O", 0.4056, 0.444, 0.9889], ["O", 0.0036, 0.9836, 0.8109], ["Zr", 0.9335, 0.9385, 0.9821], ["Al", 0.9802, 0.1105, 0.1912], ["O", 0.8371, 0.1398, 0.744], ["Al", 0.7976, 0.2387, 0.0411], ["O", 0.1985, 0.4626, 0.1725], ["O", 0.8902, 0.5988, 0.6274]]}, "structure_after_r2scan": {"lattice_angstrom": [[11.402, 0.421, 0.032], [0.421, 11.228, -0.058], [0.032, -0.058, 11.076]], "sites_fractional": [["O", 0.5901, 0.6883, 0.3745], ["O", 0.3118, 0.7317, 0.4343], ["O", 0.0538, 0.2283, 0.1691], ["O", 0.6397, 0.5606, 0.586], ["O", 0.3742, 0.5233, 0.5517], ["O", 0.6763, 0.97, 0.1477], ["Zr", 0.2344, 0.7872, 0.2832], ["Zr", 0.6286, 0.8653, 0.9848], ["Al", 0.6984, 0.9041, 0.5256], ["O", 0.6823, 0.2325, 0.9369], ["Al", 0.6435, 0.1127, 0.2106], ["O", 0.418, 0.891, 0.319], ["O", 0.3085, 0.8358, 0.7583], ["Zr", 0.6723, 0.6622, 0.7429], ["Zr", 0.2826, 0.786, 0.936], ["O", 0.7612, 0.5989, 0.18], ["Al", 0.4983, 0.5587, 0.9326], ["Zr", 0.1778, 0.023, 0.7547], ["O", 0.758, 0.4818, 0.3965], ["O", 0.9688, 0.8663, 0.5869], ["Al", 0.305, 0.5331, 0.0982], ["Al", 0.221, 0.5338, 0.5717], ["Al", 0.8017, 0.0757, 0.419], ["O", 0.3784, 0.6283, 0.2024], ["O", 0.9359, 0.0521, 0.3321], ["O", 0.9788, 0.3426, 0.6959], ["Al", 0.4478, 0.1798, 0.7869], ["O", 0.1599, 0.1881, 0.7597], ["O", 0.8634, 0.8184, 0.0953], ["O", 0.7497, 0.9122, 0.3766], ["Al", 0.8735, 0.4632, 0.6826], ["O", 0.558, 0.9826, 0.5499], ["O", 0.1937, 0.4354, 0.6803], ["O", 0.9765, 0.5695, 0.027], ["Zr", 0.5572, 0.5923, 0.2063], ["O", 0.3102, 0.0761, 0.1474], ["Al", 0.0809, 0.6718, 0.0472], ["O", 0.0788, 0.8057, 0.3895], ["O", 0.4425, 0.7046, 0.9524], ["Al", 0.1184, 0.5295, 0.2846], ["O", 0.6524, 0.1223, 0.3701], ["O", 0.7625, 0.9679, 0.9046], ["O", 0.2247, 0.6231, 0.9917], ["Zr", 0.8047, 0.553, 0.9947], ["Al", 0.7348, 0.352, 0.4764], ["Al", 0.8533, 0.543, 0.2953], ["Al", 0.3417, 0.0317, 0.3027], ["O", 0.3902, 0.1403, 0.4008], ["O", 0.5302, 0.4223, 0.2172], ["O", 0.8668, 0.3733, 0.0293], ["Zr", 0.0071, 0.7014, 0.5225], ["O", 0.1683, 0.6851, 0.6178], ["Al", 0.4588, 0.7805, 0.4242], ["Zr", 0.0482, 0.3784, 0.0797], ["O", 0.4648, 0.2753, 0.6647], ["O", 0.4759, 0.9634, 0.9648], ["O", 0.5786, 0.0835, 0.7674], ["O", 0.204, 0.9357, 0.5792], ["O", 0.6039, 0.7616, 0.1359], ["O", 0.5091, 0.1631, 0.1477], ["O", 0.7738, 0.3632, 0.6301], ["O", 0.717, 0.702, 0.9254], ["Al", 0.2806, 0.7884, 0.5976], ["Al", 0.4227, 0.0949, 0.0389], ["O", 0.8833, 0.1067, 0.0603], ["O", 0.5956, 0.8253, 0.7929], ["O", 0.1122, 0.3652, 0.9215], ["O", 0.5401, 0.5425, 0.7827], ["O", 0.2251, 0.9832, 0.9298], ["Zr", 0.4739, 0.9271, 0.7108], ["O", 0.5838, 0.333, 0.4829], ["Al", 0.1205, 0.3397, 0.7656], ["Zr", 0.0708, 0.9743, 0.4587], ["O", 0.1306, 0.5496, 0.4387], ["O", 0.2685, 0.845, 0.1124], ["Zr", 0.751, 0.8051, 0.2294], ["O", 0.6219, 0.504, 0.0217], ["O", 0.7158, 0.7607, 0.5835], ["O", 0.8485, 0.6823, 0.3779], ["O", 0.1987, 0.9805, 0.3266], ["Zr", 0.5205, 0.1631, 0.5013], ["O", 0.8042, 0.5345, 0.8066], ["O", 0.9842, 0.4712, 0.2557], ["Al", 0.7217, 0.6333, 0.4753], ["O", 0.443, 0.799, 0.5827], ["Zr", 0.5096, 0.4465, 0.621], ["O", 0.3595, 0.0699, 0.7299], ["O", 0.121, 0.6692, 0.2053], ["O", 0.0574, 0.9807, 0.1188], ["O", 0.0025, 0.0983, 0.5901], ["O", 0.7899, 0.0126, 0.5697], ["Al", 0.7127, 0.1084, 0.8354], ["Al", 0.9127, 0.002, 0.6761], ["Zr", 0.546, 0.3237, 0.0668], ["Al", 0.8907, 0.2312, 0.629], ["O", 0.7074, 0.2465, 0.1682], ["Al", 0.2035, 0.9898, 0.0853], ["O", 0.8325, 0.2231, 0.4707], ["O", 0.429, 0.2175, 0.9399], ["O", 0.0747, 0.7987, 0.9595], ["O", 0.4112, 0.4555, 0.0039], ["O", 0.0026, 0.9718, 0.8066], ["Zr", 0.9393, 0.9335, 0.9793], ["Al", 0.9798, 0.1032, 0.1885], ["O", 0.8338, 0.1393, 0.7457], ["Al", 0.7985, 0.2406, 0.0415], ["O", 0.2024, 0.4475, 0.1717], ["O", 0.8991, 0.585, 0.5919]]}, "run_times": ["r²SCAN and HSE06 on the channel in our DFT code, 2 runs (3 to 12 atoms): 10 to 58 s each on 16 vCPUs (AMD EPYC).", "melt, quench and vibrations of the glass with PET-MAD, 6 runs (108 atoms): 985 to 3,198 s each on 4 vCPUs (AMD EPYC, Intel Xeon).", "r²SCAN relaxation of the glass in our DFT code, 6 runs (108 atoms): 69 to 282 s each on 16 vCPUs (AMD EPYC, Intel Xeon).", "levels of the glass in our DFT code, once with HSE06 and twice with dielectric-dependent PBE0, 6 runs (108 atoms): 236 to 320 s each on 16 vCPUs (AMD EPYC).", "melt and quench of the film with PET-MAD, 16 runs (147 atoms): 2,376 to 3,524 s each on 4 vCPUs (AMD EPYC).", "relaxation of the sheet on the film with PET-MAD and D3, 16 runs (183 atoms): 466 to 1,079 s each on 4 vCPUs (AMD EPYC).", "r²SCAN+rVV10 relaxation of the stack in our DFT code, 16 runs (183 atoms): 92 to 202 s each on 16 vCPUs (AMD EPYC, Intel Xeon)."]}